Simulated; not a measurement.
{"formula": "Fe", "space_group": "Fm-3m", "property": "orbital make-up of the electronic states", "method": {"name": "r²SCAN, with Löwdin's projections of the states", "program": "our DFT code", "known_error": "In our tests on 61 crystals, our DFT code and VASP agreed within 0.05 eV on a centre and 1 point on a share nine times in ten, but another choice of orbitals often changes a share by 10 to 60% of itself, and typically moves a centre by 0.1 eV, or by 0.3 for an early metal's d and 0.7 for a metal's p."}, "notes": ["Our DFT code projects the states on free atoms' orbitals, made orthogonal by Löwdin's method, and our own script averages over energy, so counts and shares are approximate.", "A shell's centre is the mean energy of the middle 80% of its filled states, over all its element's atoms, and its marks are the means around their 10% and 90% points. Its count includes its share of the bonds, so a formally empty shell has one too.", "Energies are from the Fermi level, and states are counted down to −12 eV. A shell may have gaps between its marks, so its centre is a mean and needn't be a level. Weight in a distant band can pull a mark far out, and the centre too.", "Densities of states are of both spins, and are converged to about 5%, except beside narrow peaks and in dips. Those at the Fermi level are averaged over about 0.1 eV, so beside a steep edge they take in its tail.", "The rest of the states lies in shells that aren't named, such as most elements' outer s, or in no orbital, as between the atoms. Most metals' empty p shells aren't projected on, so their neighbours' counts and shares take in part of that weight.", "The remaining notes are on the crystal's structure and ground state.", "A real form can lie above another if it is made at high pressure or temperature. DFT can also misrank two forms, as r²SCAN puts rutile above anatase, and hcp Co above bcc.", "r²SCAN can give a metal moments that are too large, or that the real one lacks, and can choose the wrong order."], "caution": "The crystal's structure or ground state is in some doubt; see the notes after the results.", "values": {"filled_shells": {"Fe 3d": {"electrons_per_atom": 6.7, "centre_eV": -2.84, "lower_mark_eV": -4.9, "upper_mark_eV": -1.0}}, "states_at_the_fermi_level_per_eV_per_atom": 0.76, "mean_states_per_eV_per_atom_in_ranges_from_the_fermi_level": {"−1.5 to 0 eV": 0.87, "−0.3 to 0 eV": 0.77, "0 to 0.3 eV": 0.86, "0 to 1.5 eV": 0.84}, "shares_at_the_fermi_level_percent": {"Fe 3d": 83, "the rest": 17}, "states_at_the_fermi_level_per_eV_per_atom_of_its_element": {"Fe 3d": 0.63}}, "structure": {"cell": {"a": 3.649}, "sites": [["Fe", "4a", 0, 0, 0]], "relaxed_in": "r²SCAN", "starting_structure": "a measured one from the Crystallography Open Database"}, "ground_state": {"method": "r²SCAN", "program": "our DFT code", "energy_above_hull_meV_per_atom": 102, "magnetic_order": "ferromagnetic"}, "notes_on_the_results": {"notes": ["Within 1.5 eV of the Fermi level the density of states, per eV and atom and averaged over about 0.1 eV, is highest (1.84) at the lower end of that range. Within 1.5 eV of the Fermi level it is lowest (0.65) at +1.15 eV.", "The remaining notes are on the crystal's structure and ground state.", "Another structure of this formula, a measured one (COD 9006587) in space group Im-3m, lies 102 meV per atom below the crystal."]}, "run_times": {"this_property": ["Our DFT code, r²SCAN single point with density of states (1 atom, 17×17×17 k-mesh, 31×31×31 k-mesh for the density of states, spin-polarised): 4 s on 4 vCPUs (AMD EPYC)."]}}